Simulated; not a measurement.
{"formula": "Mg3N2", "space_group": "Ia-3", "property": "point defect", "of": {"defect": "Cu on Mg's site"}, "method": {"name": "r²SCAN supercell at one k-point, searched from several starting structures in PBEsol, relaxed in VASP, given its energies by single points in our DFT code, corrected for its size, and set against HSE06's band edges", "program": "VASP 6.6.1 for the supercells' structures, with our DFT code for their energies, our DFT code for the band edges and the permittivity, and pydefect 0.10.1 for the correction", "known_error": "Twenty-four acceptors' levels were 0.26 eV from measured ones on average, and mostly too deep; formation energies were 0.5 eV off for Schottky and Frenkel pairs, nearly all in halides, and a like calculation of neutral oxygen vacancies was 0.8 eV off. All those tests but the oxygen vacancies' had VASP's energies for the supercells, and not our DFT code's. The cells weren't relaxed again in our DFT code, which would usually change the energies only slightly. A capture's relaxation and emission peak are more sensitive to that."}, "notes": ["Aligned by the mean electrostatic potential, HSE06's valence-band top lies 0.60 eV below r²SCAN's, and its conduction-band bottom 0.06 eV below r²SCAN's, whose gap is 2.21 eV with the supercell's settings. Unless it is said below, a deep level stays put while those edges move, so its depth changes by that edge's shift.", "Where Cu has a partly filled d or f shell, its levels are less sure, since r²SCAN misplaces such a shell.", "N₂ is taken as no richer than at 1000 K and 1 bar, and all else is at 0 K.", "Each charge's spin was chosen in PBEsol, at a k-point that splits degenerate levels, so a higher one may be the true one. Only the nearest neighbours are listed, so longer bonds may be left out. HSE06 often makes so wide a gap too narrow, by a few tenths of an eV or, in the widest, by over 2 eV, so levels may lie further from one edge or both than is given, and one just inside the true gap may be missed. The edges' error also passes into the formation energies of charged states, and of those with a shallow or localised carrier.", "The remaining notes are on the crystal's structure and ground state.", "The gap in r²SCAN is typically 20 to 30% too narrow, by our tests."], "caution": "Some of these results are doubtful; see the notes after them.", "values": {"host_band_gap_eV": 2.75, "stable_charges": null, "transition_levels": [{"charges": "+1/0", "above_valence_band_eV": null, "below_conduction_band_eV": null}, {"charges": "0/-1", "above_valence_band_eV": 1.64, "below_conduction_band_eV": 1.11}], "formation_energy_with_fermi_level_at_valence_band_top_eV": {"+1": null, "0": 2.31, "-1": 3.95}, "formation_energy_with_fermi_level_in_mid_gap_eV": 2.31, "growth_for_these_energies": {"favours_the_defect": "most", "chemical_potentials_from_elements_at_0_K_eV": {"Cu": 0.0, "Mg": -0.85}, "in_equilibrium_with": ["elemental Cu", "N₂ gas at 1000 K and 1 bar"]}, "unpaired_electrons": {"+1": 2, "0": 1, "-1": 0}, "capture_of_a_carrier": {"charge_before": -1, "captures": "hole", "zero_phonon_line_eV": 1.64, "relaxation_energy_eV": null, "mean_phonon_energy_meV": null, "huang_rhys_factor": null, "classical_barrier_to_nonradiative_capture_eV": null, "emission_peak_if_radiative_eV": null, "emission_width_at_300_K_eV": null}}, "structure": {"cell": {"a": 9.932}, "sites": [["Mg", "48e", 0.0978, 0.139, 0.6323], ["N", "8a", 0, 0, 0], ["N", "24d", 0.2808, 0, 0.25]], "relaxed_in": "r²SCAN", "starting_structure": "a calculated one from the Materials Project"}, "ground_state": {"method": "r²SCAN", "program": "our DFT code", "energy_above_hull_meV_per_atom": 0, "magnetic_order": "none"}, "notes_on_the_results": {"notes": ["Charges from +3 to −3 were calculated, in a supercell of 80 atoms whose images lie 9.9 Å apart. There, at one mean-value k-point, away from Γ, VASP relaxed 25 defect structures with PBEsol, and then, with r²SCAN, the best at each charge that the defect held. A relaxation stops, often at its first step in the second functional, once it is predicted to gain under 4 meV more in the first or 8 meV in the second, and that gain is counted. One that runs out of steps may have up to 50 meV left. The size correction (after Kumagai and Oba) uses a static permittivity of 9.7.", "The formation energies and levels are from single points in our DFT code with r²SCAN, at the same k-point, on the structures that VASP relaxed: the perfect cell's and the defect's at charges of +3, +2, +1, 0 and −1. The elements' energies are our DFT code's too, as the chemical potentials are. The structures, the spins, the orbitals that decide which states count and the relaxation that follows a capture are VASP's. So are r²SCAN's own gap and band edges above.", "It isn't clear whether one of its orbitals shifts with a band edge from r²SCAN to HSE06, which leaves its level (+2/+1) unsettled.", "At a charge of −1, it has 2 N at 1.97 Å, where Mg had 4 N at 2.08 to 2.17 Å, and lies 0.6 Å off the site. At a charge of 0, with one unpaired electron and 48% of the atoms' spin on one Cu, it has 3 N at 1.96 to 2.21 Å, where Mg had 4 N at 2.08 to 2.17 Å, and lies 0.4 Å off the site. At a charge of +1, with two unpaired electrons and 51% of the atoms' spin on one Cu and one N, it has 4 N at 1.97 to 2.21 Å, where Mg had 4 N at 2.08 to 2.17 Å. At a charge of +2, with three unpaired electrons and 77% of the atoms' spin on one Cu and four N, it has 4 N at 1.96 to 2.16 Å, where Mg had 4 N at 2.08 to 2.17 Å.", "At a charge of −1 the defect can capture a hole from the valence-band top, which frees 1.64 eV. The energy that the atoms then give to phonons is uncertain, since before they move the captured carrier may lie partly in a band, so it isn't given, and nor is what follows from it. Any error in HSE06's gap passes into these energies.", "This method gives each carrier all of its band edge's move from r²SCAN to HSE06, or none of it, though a carrier may really take a part. Carriers that several atoms near the defect share are given none, which may leave the calculated state too low at a charge of +3, +2, +1 and 0. So the energy at a charge of +2 or +1 turns on that, and isn't settled. That leaves the list of stable charges and the levels (+2/+1) and (+1/0) unsettled.", "The energy at a charge of +2 turns on whether one of its orbitals shifts with a band edge from r²SCAN to HSE06, so neither that nor its levels are settled. Whether a charge more positive than +1 is stable isn't known, since that turns on an energy that this method can't give.", "These numbers aren't settled, and are only for information. The charges that came out stable are +2, +1, 0 and −1. With the Fermi level at the valence-band top, the formation energy came out at 3.17 eV at a charge of +3, 1.18 eV at +2 and 1.41 eV at +1. Counted from the valence-band top, the runs put the level (+2/+1) at 0.24 eV and the level (+1/0) at 0.90 eV."]}, "run_times": {"this_property": ["Our DFT code, r²SCAN single point, 7 runs: from 6 s (40 atoms, 3×3×3 k-mesh) to 86 s (80 atoms, 1 k-point, spin-polarised, charged cell) on 4 vCPUs (Intel Xeon), summing to 5.9 min.", "Our DFT code, HSE06 single point with band energies (40 atoms, 3×3×3 k-mesh, bands at 1 k-point): 51 s on 16 vCPUs (AMD EPYC).", "Our DFT code, r²SCAN single point with band energies (40 atoms, 32 k-points, bands at 4 k-points): 11 s on 4 vCPUs (Intel Xeon).", "Our DFT code, r²SCAN DFPT Γ-point phonons, permittivity and Born charges with their ground state (40 atoms, 32 k-points, 32-point k-mesh for the density and further k-points of its own for the field's response): 98 s on 16 vCPUs (AMD EPYC).", "pydefect, finite-size charge corrections, 27 runs: 2 to 3 s each on 4 vCPUs, summing to 63 s.", "Its runs, timed or not, include those on the perfect crystal, and any on an element, but not those behind its hull of competing phases."]}}